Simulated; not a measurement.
{"formula": "Pd2CuGa6", "space_group": "P-3m1", "property": "optical response and colour of a metal", "method": {"name": "r²SCAN", "program": "dft", "known_error": "In our tests on 21 metals, its reflectance near 633 nm missed the measured one by 4 percentage points in the median, but by 19 to 28 in copper, TiN and AuAl₂, and in an earlier test by 38 in VN."}, "notes": ["The spectrum is that of independent particles, without local fields or spin–orbit coupling. The free electrons' damping isn't calculated, but taken as 0.1 eV. The transitions between bands are smeared by 0.1 eV, and their lifetimes, which would smooth peaks and dips, are left out.", "A reflectance is a flat surface's at normal incidence, and the colour is that of its mirror reflection in daylight. They and ε are means over polarisations. The film is free-standing and has that mean ε, and the sunlight is AM1.5G. The sphere is far smaller than the wavelength, and a value for a range is a mean over photon energy. The dip is the lowest clear local minimum from 390 to 750 nm, and its place is only rough.", "The lowest plasmon is taken as the first energy at which ε₁ rises through zero with an ε₂ under 2, or under 5 if that zero is sharp. The strongest peak of energy loss can lie far higher. Over 8 eV ε₁ often grazes zero, so the plasmon can be many eV wide, and another zero could have counted. Its energy hasn't been tested against measurement."], "structure": {"cell": {"a": 4.116, "c": 10.301}, "sites": [["Pd", "2d", "1/3", "2/3", 0.326], ["Cu", "1a", 0, 0, 0], ["Ga", "2c", 0, 0, 0.2418], ["Ga", "2d", "1/3", "2/3", 0.076], ["Ga", "2d", "1/3", "2/3", 0.5763]], "relaxed_in": "r²SCAN", "starting_structure": "a calculated one from the Alexandria database"}, "values": {"unscreened_plasma_energy_of_free_electrons_eV": 7.31, "least_unscreened_plasma_energy_over_polarisations_eV": 6.07, "polarisation_of_plasmon_and_onset": "across c", "lowest_plasmon_eV": 14.64, "interband_onset_eV": null, "reflectance_percent": {"450 nm": 67, "550 nm": 59, "633 nm": 69, "650 nm": 71}, "permittivity_at_633_nm": {"ε1": -12, "ε2": 13}, "dip_in_reflectance": {"wavelength_nm": 530, "reflectance_percent": 58}, "interband_ε2": {"0.5 eV": 124, "0.75 eV": 53, "1 eV": 34, "1.25 eV": 22, "1.5 eV": 15, "2 eV": 13, "3 eV": 12, "5 eV": 4.3}, "plasmonic_quality_−ε1/ε2_at_633_nm": 0.9, "colour_CIELAB": {"L*": 83, "a*": 8, "b*": -5, "C*": 9}, "sunlight_absorbed_by_an_opaque_piece_percent": 23, "daylight_through_a_10_nm_film_percent": 26, "width_of_hyperbolic_range_eV": 0.0, "absorption_of_a_small_sphere_in_water_um2_per_um3": {"400 to 700 nm": 14, "700 to 1350 nm": 2.4}, "mean_interband_ε2_from_800_to_2500_nm": 42}, "ground_state": {"method": "r²SCAN", "program": "dft", "energy_above_hull_meV_per_atom": 10, "magnetic_order": "none"}, "notes_on_the_results": {"notes": ["The free electrons' plasma energy is 7.31 eV (7.9 across c and 6.1 along c). The plasmon is given for light polarised across c, where the crystal conducts best. With the transitions between bands, the lowest plasmon lies at 14.64 eV, where that polarisation's ε₁ rises through zero and ε₂, with the free electrons' part, is 0.65.", "Up to 8 eV, the mean ε₂ of the transitions between bands has a local peak of 19 at 2.5 eV. For light polarised across c, the ε₂ of the transitions between bands is already over 1 at 0.3 eV, the lowest energy that is looked at, so no onset is given. A clear window, in which it stays under 1 just above the plasmon, is looked for only where the plasmon lies under 5 eV.", "At 633 nm, depending on the polarisation, it reflects 68% across c and 72% along c, a contrast of 4 points.", "Between 0.5 and 5 eV, a small sphere of it in water absorbs with its most prominent peak at 2.24 eV, where its cross-section for each volume is 16 μm² per μm³ and ε is −6.4 + 13i. By 5 eV that cross-section has risen further, to 119. The sphere's plasmon needs ε₁ near −3.5 and a small ε₂."]}, "run_times": {"this_property": ["r²SCAN single point with independent-particle optics (9 atoms, 540 k-points, 125 bands, k·p interpolation between the k-points): 1.8 min on 4 vCPUs (AMD EPYC)."]}}